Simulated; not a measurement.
{"title": "Os dissolved in IrSi", "series": ["Guests in IrSi, between the sites", "Guests in IrSi, on the Ir site", "Guests in IrSi, on the Si site", "Os in silicides, between the sites", "Os in silicides, on a metal's site", "Os in silicides, on a non-metal's site"], "method": "Plane-wave PAW DFT in our DFT code, in a neutral periodic cell of the ideal crystal, of fixed size, at 0 K, with no zero-point energy or spin–orbit coupling. The learned potential PET-OMat-S 1.0 proposed starting structures, and gives none of the values. r²SCAN relaxed them with quicker settings: a 2×2×2 k-mesh, a smearing of 0.2 eV, coarser grids, larger cores for a host's late metals, and plane waves that fade out around 390 eV. r²SCAN's energies are single points at those structures, on a 6×6×5 mesh (interpolated from a coarser one) with that cutoff at 570 eV and a search for lower electronic and magnetic states, and are extrapolated from a smearing of 0.1 eV to none. PBEsol, RPBE and optB86b-vdW gave single points on the coarse mesh, with spin only where r²SCAN has moments and with those structures stretched to each one's own lattice, and take r²SCAN's correction for the mesh.", "definitions": "A solution energy is that of putting one guest atom in the crystal, and is positive where that costs energy. The guest comes from hexagonal close-packed Os. A removed host atom goes to a reservoir at either of two limits. Each is where the host meets that pure element (face-centred cubic Ir; diamond-cubic Si) or, if that comes first, where the other element's vacancies cost nothing. Each method has its own limits, which are named as in r²SCAN. These are outer bounds, which ignore antisites, the host's other compounds and any that the guest would form. A relaxation volume is by how much the defect would swell the crystal at a fixed shape (which the bulk modulus also assumes), from the cell's pressure. The strain energy is roughly what that swelling would take off the solution energy, and hasn't been taken off. A route's highest saddle includes the making of any vacancy, and so is its activation energy in equilibrium, along its easiest direction. Routes and sites that aren't listed aren't compared, and may be lower.", "known_errors": "These solution energies haven't been checked against measurements. Interstitials' barriers in compounds haven't been checked against measurements. In compounds, activation energies were on average 51% off the measured ones, and 9 of 10 were too high. That misses our mark for the values. In tests, a final mesh 1.6 times as dense moved 9 solution energies by 0.03 eV on average (0.9% of their size, and 0.06 eV at most). Cells of twice the size moved 15 solution energies by 0.05 eV on average (1.4% of their size, and 0.19 eV at most). VASP in our DFT code's place moved 9 solution energies by 0.01 eV on average (0.3% of their size, and 0.03 eV at most).", "doubts": ["Some of these results are doubtful; see the notes after them."], "host": {"name": "IrSi", "structure": "MnP type", "space_group": "Pnma (62)", "r²SCAN lattice constants, Å": [5.54, 3.259, 6.265], "r²SCAN bulk modulus, GPa": 242, "supercell": "96 sites, at least 11.61 Å from their images", "formation energy, eV per atom": {"r²SCAN": -0.73, "PBEsol": -0.73, "RPBE": -0.66, "optB86b-vdW": -0.65}, "r²SCAN mean Bader charges, e": {"Ir": -1.32, "Si": 1.32}, "r²SCAN chemical potentials, in eV from the pure elements'": {"Ir-rich": {"Ir": 0.0, "Si": -1.46}, "Si-rich": {"Ir": -1.46, "Si": 0.0}}}, "sites": {"on the Ir site": {"solution energy, eV": {"against pure Ir": {"r²SCAN": 0.95, "PBEsol": 0.89, "RPBE": 0.93, "optB86b-vdW": 0.94}, "Ir-rich": {"r²SCAN": 0.95, "PBEsol": 0.89, "RPBE": 0.93, "optB86b-vdW": 0.94}, "Si-rich": {"r²SCAN": -0.51, "PBEsol": -0.57, "RPBE": -0.4, "optB86b-vdW": -0.36}}, "agreement": "r²SCAN, PBEsol, RPBE and optB86b-vdW put its value against pure Ir from 0.89 to 0.95 eV, a spread of 6% of r²SCAN's value.", "in r²SCAN": {"guest's nearest atoms' distances, Å": {"Si": [2.44, 2.44, 2.44, 2.47, 2.52, 2.52], "Ir": [2.85, 2.88, 3.04, 3.04, 3.14, 3.14]}, "guest's Bader charge, e": -0.97, "guest's Bader volume, Å³": 18.5, "guest's moment, μB": 0.0, "relaxation volume, Å³": -0.3, "those distances in the perfect crystal, Å": {"Si": [2.4, 2.4, 2.44, 2.46, 2.56, 2.56], "Ir": [2.83, 2.83, 3.04, 3.04]}, "guest's distance from the site, Å": 0.05, "largest move of a host atom, Å": 0.12, "strain energy of the fixed cell, eV": 0.0, "atoms around the guest (x y z from it, Å)": "Si -1.06 1.58 1.53; Si -1.05 -1.58 1.53; Si -1.79 0.00 -1.65; Si 0.97 0.00 2.27; Si 1.74 1.61 -0.87; Si 1.74 -1.61 -0.87; Ir 2.78 0.00 0.61; Ir -2.81 0.00 0.61; Ir -0.04 -1.66 -2.55; Ir -0.04 1.66 -2.55; Ir -0.02 -3.14 0.05; Ir -0.03 3.14 0.04"}}, "on the Si site": {"solution energy, eV": {"against pure Si": {"r²SCAN": 3.92, "PBEsol": 4.17, "RPBE": 3.59, "optB86b-vdW": 3.65}, "Ir-rich": {"r²SCAN": 2.46, "PBEsol": 2.71, "RPBE": 2.27, "optB86b-vdW": 2.36}, "Si-rich": {"r²SCAN": 3.92, "PBEsol": 4.17, "RPBE": 3.59, "optB86b-vdW": 3.65}}, "agreement": "r²SCAN, PBEsol, RPBE and optB86b-vdW put its value against pure Si from 3.59 to 4.17 eV, a spread of 15% of r²SCAN's value.", "in r²SCAN": {"guest's nearest atoms' distances, Å": {"Ir": [2.45, 2.45, 2.48, 2.56, 2.67, 2.67], "Si": [2.75, 2.76]}, "guest's Bader charge, e": 0.28, "guest's Bader volume, Å³": 15.4, "guest's moment, μB": 0.0, "relaxation volume, Å³": 5.8, "those distances in the perfect crystal, Å": {"Ir": [2.4, 2.4, 2.44, 2.46, 2.56, 2.56], "Si": [2.71, 2.71]}, "guest's distance from the site, Å": 0.19, "largest move of a host atom, Å": 0.25, "strain energy of the fixed cell, eV": 0.02, "atoms around the guest (x y z from it, Å)": "Ir -0.90 -1.87 1.29; Ir -0.90 1.88 1.29; Ir -0.89 0.00 -2.32; Ir 1.83 0.00 -1.79; Ir 1.83 -1.81 0.72; Ir 1.82 1.82 0.72; Si -1.92 -1.70 -0.99; Si -1.93 1.70 -0.99; Si 0.11 -3.36 -0.25; Si 0.11 3.36 -0.25; Si -2.63 0.00 2.14; Si 2.81 0.00 2.06"}}, "added, as an interstitial": {"solution energy, eV": {"r²SCAN": 2.85, "PBEsol": 3.03, "RPBE": 2.58, "optB86b-vdW": 2.63}, "agreement": "r²SCAN, PBEsol, RPBE and optB86b-vdW put it from 2.58 to 3.03 eV, a spread of 16% of r²SCAN's value.", "in r²SCAN": {"form": "The guest lies off the sites, 1.86 Å from the nearest.", "guest's nearest atoms' distances, Å": {"Si": [2.29, 2.3, 2.31, 2.37], "Ir": [2.55, 2.62, 2.63, 2.68, 2.73, 2.77]}, "guest's Bader charge, e": -1.47, "guest's Bader volume, Å³": 17.4, "guest's moment, μB": 0.0, "relaxation volume, Å³": 21.2, "atoms around the guest (x y z from it, Å)": "Si -0.06 -1.67 -1.56; Si 2.30 0.07 -0.02; Si -0.05 2.02 -1.11; Si -0.93 0.14 2.18; Ir 1.03 -1.93 1.31; Ir -1.77 -1.79 0.74; Ir 1.00 2.07 1.27; Ir -1.81 0.13 -1.97; Ir -1.77 1.96 0.70; Ir 0.92 0.26 -2.60; Si -3.49 0.08 -0.21", "strain energy of the fixed cell, eV": 0.25}}}, "compared": {"Ir-rich": {"lowest of these sites": {"r²SCAN": "Ir site", "PBEsol": "Ir site", "RPBE": "Ir site", "optB86b-vdW": "Ir site"}, "each route's highest saddle over the guest on its lowest site, eV": {"as an interstitial": {"r²SCAN": 4.04, "PBEsol": 4.06, "RPBE": 3.72, "optB86b-vdW": 3.85}, "by Ir vacancies": {"r²SCAN": 4.84, "PBEsol": 4.85, "RPBE": 4.33, "optB86b-vdW": 4.41}}, "lowest of these routes": {"r²SCAN": "as an interstitial", "PBEsol": "as an interstitial", "RPBE": "as an interstitial", "optB86b-vdW": "as an interstitial"}}, "Si-rich": {"lowest of these sites": {"r²SCAN": "Ir site", "PBEsol": "Ir site", "RPBE": "Ir site", "optB86b-vdW": "Ir site"}, "each route's highest saddle over the guest on its lowest site, eV": {"as an interstitial": {"r²SCAN": 5.5, "PBEsol": 5.51, "RPBE": 5.04, "optB86b-vdW": 5.14}, "by Ir vacancies": {"r²SCAN": 3.38, "PBEsol": 3.4, "RPBE": 3.01, "optB86b-vdW": 3.11}}, "lowest of these routes": {"r²SCAN": "by Ir vacancies", "PBEsol": "by Ir vacancies", "RPBE": "by Ir vacancies", "optB86b-vdW": "by Ir vacancies"}}}, "notes_on_the_results": {"doubts": ["The route by Ir vacancies has doubts, which its own record lists."]}, "run_times": ["r²SCAN relaxation of the perfect supercell, in our DFT code (96 atoms): 40 s on 16 vCPUs (AMD EPYC).", "r²SCAN single points at the full cutoff, on the fine mesh with a search for lower electronic states, and on the coarse mesh, in our DFT code, 9 runs (96 to 97 atoms): 29 to 40 s each on one H100.", "single points in PBEsol, RPBE, optB86b-vdW, in our DFT code, 4 runs (96 to 97 atoms): 12 to 30 s each on one H100.", "relaxations of a reference crystal or molecule in each functional, in our DFT code, 8 runs (1 to 8 atoms): 8 to 105 s each on 8 vCPUs (AMD EPYC).", "a search for single sites' forms with the learned potential PET-OMat-S 1.0, which only proposes structures, 2 runs (96 atoms): 39 to 47 s each on 4 vCPUs (Intel Xeon).", "r²SCAN relaxations of one site, in our DFT code, 2 runs (96 atoms): 110 to 173 s each on 8 vCPUs (AMD EPYC 9755).", "a search for forms and paths with the learned potential PET-OMat-S 1.0, which only proposes structures, 2 runs (97 atoms): 1,202 to 1,716 s each on 8 vCPUs (Intel Xeon).", "a stretch of the search for the lowest path, which is many r²SCAN relaxations and elastic bands, in our DFT code (97 atoms): 412 s on one H100."]}